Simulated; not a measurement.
{"formula": "TiTaFe2", "space_group": "P4/mmm", "property": "electric field gradients and quadrupole couplings", "method": {"name": "r²SCAN", "program": "dft", "known_error": "In our tests on 74 crystals, none a known magnet or with a U, 83 quadrupole couplings lay typically 10% from the measured ones, but small ones can be far off, and in four salts with nearly degenerate d orbitals Fe's Mössbauer splittings were mostly 1.6 to 3 times too large."}, "notes": ["The gradients are for atoms at rest. Vzz is the tensor's principal value of largest size. A coupling is the size of eQVzz/h, for the isotope's tabulated quadrupole moment Q (Stone, IAEA, INDC(NDS)-0833, 2021).", "Spin–orbit coupling is left out, which can move the gradients at and beside Ta. In our tests it moved some heavy elements' by next to nothing, and Bi's in Bi₂Se₃ by over half.", "The gradients are those of the magnetic state, whose order, uneven filling of the orbitals or slight distortion can give a site a gradient or an asymmetry that the structure's symmetry forbids. Where it makes a site's atoms differ, the largest is given. An NQR line leaves out the hyperfine field of that order, which would split it.", "The remaining notes are on the crystal's structure and ground state.", "r²SCAN puts the magnetic metals Cr, Fe and Co too low in energy beside many of their compounds, so one that has been made can seem unstable, most of all where that element is among its competing phases.", "r²SCAN can give a metal moments that are too large, or that the real one lacks, and can choose the wrong order."], "caution": "Some of these results are doubtful; see the notes after them.", "values": {"sites": {"Ti": {"Vzz_1e21_V_per_m2": 0.62, "asymmetry": 0.0, "Vzz_axis": "along c", "isotope": "49Ti", "quadrupole_coupling_size_MHz": 3.73, "highest_NQR_line_MHz": 0.8}, "Ta": {"Vzz_1e21_V_per_m2": -3.6, "asymmetry": 0.0, "isotope": "181Ta", "quadrupole_coupling_size_MHz": 276, "highest_NQR_line_MHz": 59.2}, "Fe": {"Vzz_1e21_V_per_m2": -0.52, "asymmetry": 0.56}}}, "structure": {"cell": {"a": 4.276, "c": 3.017}, "sites": [["Ti", "1a", 0, 0, 0], ["Ta", "1c", 0.5, 0.5, 0], ["Fe", "2e", 0, 0.5, 0.5]], "relaxed_in": "r²SCAN", "starting_structure": "a calculated one from the Alexandria database"}, "ground_state": {"method": "r²SCAN", "program": "dft", "energy_above_hull_meV_per_atom": 31, "magnetic_order": "ferrimagnetic"}, "notes_on_the_results": {"notes": ["At Ta and Fe, a coarser mesh of k-points may change the gradient by up to a quarter, or by 0.04 × 10²¹ V/m² where it is small."]}, "run_times": {"this_property": ["r²SCAN single point with electric field gradients, 2 runs (4 atoms, spin-polarised): 48 s (7,056 k-points) and 84 s (17,576 k-points) on 16 vCPUs (Intel Xeon)."]}}